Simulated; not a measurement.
{"material": "amorphous Nb₀.₇Al₀.₃O₂.₂ on GaP", "family": "amorphous insulators on silicon, germanium and other cubic channels", "design": {"channel": "GaP", "host": "Nb", "guest": "Al", "share": 0.3, "nitrogen": 0}, "what": "one periodic stack of amorphous Nb₀.₇Al₀.₃O₂.₂ and GaP(001), with two interfaces", "formula": "Al12Ga48Nb28O100P40", "method": "A stack is periodic, with two abrupt interfaces on GaP(001), and has no native oxide, interlayer, hydrogen or fixed charge. Both of the channel's faces end in Ga. The insulator has just enough extra anions to take the electrons of the faces' cut bonds. The insulator was melted and quenched between the faces by the learned potential PET-MAD, with every mass set to 25 u, under restraints that keep the channel whole, its back bonds free of anions, the anions apart and the film unpolarised. Then r²SCAN relaxed it for up to about eight steps at one k-point, with the channel's inner planes held, and lined up the two sides by the potentials at their atoms. The insulator's edges are medians over 6 cells of the glass alone, which PET-MAD quenched and r²SCAN relaxed. They are from PBE0 with 1/ε∞ of exact exchange, in one snapshot of PET-MAD's zero-point and 300 K vibrations. The channel's edges are HSE06's at r²SCAN's lattice, with the valence edge raised as spin–orbit coupling raises r²SCAN's. The code is our DFT code, but for the channel's lattice and spin–orbit shift and the glass's ε∞, which are VASP's.", "check_against_measurements": {"summary": "This method failed its check, against internal photoemission from one group on 12 channels and photoemission from seven groups on silicon. Between channels, a change in the insulator's conduction edge over the channel's valence edge was 0.68 eV off (root mean square), where 0.5 was allowed and predicting no change gives 0.70. A change of insulator was 0.69 eV off for electrons, against 0.64, and 0.87 for holes, against 0.92. Without silica, both were about twice as far off as predicting no change. Against internal photoemission, the conduction edges of insulators other than silica lay 0.5 eV too low on silicon, on average, and 0.5 eV too high on germanium. Barriers for holes were 0.7 eV too high on average, and Al₂O₃'s and HfO₂'s on silicon 0.9 to 2.3 eV too high. Nine of the alloy channels weren't compared, SiGe among them. The channel's gap, which the barrier for electrons subtracts, is unchecked, as are the density, the permittivity and the bonds.", "properties": {}}, "caveats": ["The potential feels no long-range field, and it sets where the ions near the interface end up, and so the interface's dipole. Melting eight pairs again in r²SCAN moved their mean barriers by up to 0.7 eV, and the standard errors leave that out.", "A stack has a gap if r²SCAN gives it over 0.3 eV at its one k-point. The others are averaged in, and the mean is unsound if they are the majority.", "By our own rule, a cell is partly crystallised if its cations' strongest Bragg peak is over half a perfect crystal's. Glassy ones have 0.15 to 0.4 of it, and some lie between.", "The hybrid's gaps of these glasses can miss those of real films by about 2 eV either way. Silica's is 9.9 eV against a measured 8.9 (Afanas'ev and Stesmans, 2000)."], "this_stack": {"electron_barrier_ev": 0.593, "hole_barrier_ev": 2.968, "r2scan_gap_at_one_k_point_ev": 1.572}, "mean_of_all_stacks": {"electron_barrier_ev": 0.518, "hole_barrier_ev": 3.042, "percent_with_a_gap": 100.0}, "partly_crystallised": false, "strongest_bragg_peak_of_the_cations": 0.181, "mean_atom_of_the_channel_faces": {"bonds_to_insulator_anions": 2.0, "bonds_to_insulator_cations": 0.125, "bonds_along_the_face": 0.0, "share_with_under_four_bonds": 0.0}, "largest_force_left_ev_angstrom": 0.704, "quench_ps": 13.8, "structure_from_learned_potential": {"lattice_angstrom": [[10.9, 0.0, 0.0], [0.0, 10.9, 0.0], [0.0, 0.0, 34.552]], "sites_fractional": [["Ga", 0.0191, 0.0106, 0.3949], ["Ga", 0.2422, 0.2281, 0.3999], ["Ga", 0.9731, 0.5018, 0.3943], ["Ga", 0.2517, 0.7681, 0.3923], ["Ga", 0.4656, 0.9735, 0.4002], ["Ga", 0.7605, 0.2731, 0.3895], ["Ga", 0.5252, 0.5301, 0.3902], ["Ga", 0.737, 0.7361, 0.3897], ["P", 0.1298, 0.3813, 0.3626], ["P", 0.3769, 0.1249, 0.3578], ["P", 0.1238, 0.8826, 0.3518], ["P", 0.3715, 0.6297, 0.3557], ["P", 0.6258, 0.3826, 0.3508], ["P", 0.8731, 0.1218, 0.3579], ["P", 0.6172, 0.8814, 0.358], ["P", 0.8744, 0.6274, 0.3503], ["Ga", 0.0034, 0.2523, 0.3185], ["Ga", 0.2537, 0.0055, 0.3149], ["Ga", 0.0021, 0.7533, 0.3141], ["Ga", 0.2498, 0.4996, 0.3174], ["Ga", 0.4992, 0.2499, 0.3159], ["Ga", 0.7465, 0.9995, 0.3171], ["Ga", 0.4994, 0.7532, 0.3164], ["Ga", 0.7519, 0.5011, 0.3124], ["P", 0.125, 0.125, 0.276], ["P", 0.375, 0.375, 0.276], ["P", 0.125, 0.625, 0.276], ["P", 0.375, 0.875, 0.276], ["P", 0.625, 0.125, 0.276], ["P", 0.875, 0.375, 0.276], ["P", 0.625, 0.625, 0.276], ["P", 0.875, 0.875, 0.276], ["Ga", 0.0, 0.0, 0.2366], ["Ga", 0.25, 0.25, 0.2366], ["Ga", 0.0, 0.5, 0.2366], ["Ga", 0.25, 0.75, 0.2366], ["Ga", 0.5, 0.0, 0.2366], ["Ga", 0.75, 0.25, 0.2366], ["Ga", 0.5, 0.5, 0.2366], ["Ga", 0.75, 0.75, 0.2366], ["P", 0.125, 0.375, 0.1972], ["P", 0.375, 0.125, 0.1972], ["P", 0.125, 0.875, 0.1972], ["P", 0.375, 0.625, 0.1972], ["P", 0.625, 0.375, 0.1972], ["P", 0.875, 0.125, 0.1972], ["P", 0.625, 0.875, 0.1972], ["P", 0.875, 0.625, 0.1972], ["Ga", 0.0, 0.25, 0.1577], ["Ga", 0.25, 0.0, 0.1577], ["Ga", 0.0, 0.75, 0.1577], ["Ga", 0.25, 0.5, 0.1577], ["Ga", 0.5, 0.25, 0.1577], ["Ga", 0.75, 0.0, 0.1577], ["Ga", 0.5, 0.75, 0.1577], ["Ga", 0.75, 0.5, 0.1577], ["P", 0.125, 0.125, 0.1183], ["P", 0.375, 0.375, 0.1183], ["P", 0.125, 0.625, 0.1183], ["P", 0.375, 0.875, 0.1183], ["P", 0.625, 0.125, 0.1183], ["P", 0.875, 0.375, 0.1183], ["P", 0.625, 0.625, 0.1183], ["P", 0.875, 0.875, 0.1183], ["Ga", 0.007, 0.9912, 0.0796], ["Ga", 0.253, 0.2486, 0.0797], ["Ga", 0.9973, 0.5025, 0.0781], ["Ga", 0.2554, 0.7503, 0.0778], ["Ga", 0.503, 0.9955, 0.0798], ["Ga", 0.7443, 0.256, 0.0809], ["Ga", 0.4983, 0.5039, 0.0757], ["Ga", 0.7548, 0.7446, 0.0762], ["P", 0.1223, 0.3695, 0.0418], ["P", 0.3831, 0.1262, 0.0424], ["P", 0.1368, 0.8766, 0.0375], ["P", 0.3765, 0.6331, 0.0343], ["P", 0.6338, 0.3808, 0.0377], ["P", 0.8677, 0.1181, 0.0478], ["P", 0.6183, 0.8651, 0.0393], ["P", 0.8874, 0.6277, 0.0328], ["Ga", 0.9831, 0.2425, 0.0098], ["Ga", 0.2799, 0.9965, 0.999], ["Ga", 0.0501, 0.729, 0.9933], ["Ga", 0.2304, 0.5095, 0.0023], ["Ga", 0.5239, 0.2322, 0.0039], ["Ga", 0.7339, 0.0103, 0.0082], ["Ga", 0.485, 0.7822, 0.9899], ["Ga", 0.7806, 0.4773, 0.9949], ["O", 0.6377, 0.5475, 0.6636], ["O", 0.8232, 0.9413, 0.9685], ["Al", 0.4883, 0.358, 0.8784], ["Nb", 0.4637, 0.6202, 0.704], ["Nb", 0.2168, 0.9918, 0.8059], ["O", 0.2573, 0.5664, 0.8971], ["O", 0.1315, 0.253, 0.5031], ["O", 0.5039, 0.0332, 0.4503], ["O", 0.8929, 0.3524, 0.9795], ["O", 0.3608, 0.8119, 0.5908], ["O", 0.9043, 0.3326, 0.7863], ["O", 0.6435, 0.6214, 0.413], ["O", 0.6153, 0.8821, 0.7669], ["O", 0.859, 0.815, 0.4198], ["O", 0.6013, 0.6212, 0.7324], ["O", 0.2135, 0.0861, 0.7604], ["O", 0.1309, 0.7055, 0.4252], ["O", 0.5685, 0.7487, 0.944], ["O", 0.3665, 0.9109, 0.8053], ["O", 0.5607, 0.1425, 0.8094], ["O", 0.0891, 0.6031, 0.7576], ["O", 0.712, 0.5235, 0.951], ["O", 0.8323, 0.5806, 0.8247], ["O", 0.6836, 0.4545, 0.4762], ["O", 0.8877, 0.837, 0.8257], ["Nb", 0.8223, 0.2776, 0.609], ["Al", 0.2527, 0.2357, 0.7522], ["O", 0.0962, 0.1484, 0.4182], ["O", 0.7033, 0.7167, 0.8868], ["O", 0.3784, 0.1891, 0.5696], ["Nb", 0.2065, 0.6936, 0.7742], ["O", 0.2939, 0.1831, 0.4504], ["Nb", 0.2899, 0.273, 0.9449], ["O", 0.765, 0.4383, 0.6009], ["O", 0.1125, 0.9589, 0.8484], ["O", 0.4947, 0.4139, 0.6034], ["O", 0.7792, 0.0744, 0.8452], ["O", 0.635, 0.1179, 0.9829], ["Nb", 0.9906, 0.7662, 0.4499], ["O", 0.7052, 0.1802, 0.571], ["O", 0.4078, 0.4172, 0.8356], ["Nb", 0.1451, 0.0991, 0.4728], ["Al", 0.5739, 0.8495, 0.8969], ["O", 0.9711, 0.1122, 0.8955], ["Al", 0.6072, 0.1548, 0.9309], ["O", 0.5276, 0.5156, 0.8914], ["O", 0.4769, 0.7517, 0.6649], ["O", 0.1937, 0.3439, 0.7842], ["Nb", 0.691, 0.0164, 0.5616], ["O", 0.3322, 0.3944, 0.9804], ["Al", 0.6196, 0.5065, 0.6144], ["O", 0.0102, 0.2223, 0.7169], ["O", 0.5315, 0.0096, 0.5312], ["Nb", 0.9395, 0.927, 0.5376], ["O", 0.3491, 0.872, 0.4176], ["Nb", 0.9567, 0.9741, 0.9392], ["O", 0.7729, 0.7771, 0.702], ["Nb", 0.7645, 0.6048, 0.6991], ["O", 0.9629, 0.315, 0.6386], ["Nb", 0.0147, 0.3341, 0.5345], ["O", 0.0548, 0.9435, 0.445], ["Nb", 0.5906, 0.258, 0.7726], ["O", 0.1299, 0.3511, 0.9357], ["O", 0.1125, 0.0915, 0.6511], ["O", 0.6087, 0.9244, 0.6036], ["Nb", 0.1045, 0.5113, 0.906], ["O", 0.9291, 0.412, 0.9013], ["O", 0.6034, 0.0085, 0.9085], ["O", 0.4784, 0.2414, 0.9515], ["O", 0.2435, 0.1195, 0.9623], ["O", 0.1235, 0.4084, 0.8599], ["Al", 0.5168, 0.848, 0.8066], ["O", 0.9947, 0.1379, 0.966], ["Nb", 0.9174, 0.2679, 0.9265], ["Al", 0.6267, 0.6116, 0.9215], ["O", 0.2694, 0.0126, 0.4989], ["O", 0.0882, 0.8834, 0.5664], ["O", 0.9339, 0.585, 0.4445], ["Nb", 0.915, 0.1831, 0.7612], ["O", 0.7318, 0.2064, 0.647], ["O", 0.6602, 0.3972, 0.7932], ["Nb", 0.5679, 0.3423, 0.4604], ["O", 0.9913, 0.0943, 0.8015], ["O", 0.9633, 0.785, 0.5032], ["O", 0.0599, 0.8509, 0.9548], ["O", 0.2089, 0.67, 0.5365], ["Nb", 0.384, 0.2819, 0.6107], ["O", 0.8989, 0.8898, 0.8943], ["Nb", 0.9324, 0.0035, 0.8481], ["O", 0.8519, 0.9741, 0.5832], ["Nb", 0.9603, 0.577, 0.6088], ["O", 0.5835, 0.9133, 0.8471], ["O", 0.5834, 0.2809, 0.712], ["O", 0.3749, 0.8913, 0.9734], ["O", 0.1208, 0.5913, 0.9685], ["O", 0.6335, 0.0199, 0.6934], ["O", 0.4099, 0.4657, 0.6913], ["O", 0.7393, 0.1829, 0.7552], ["Al", 0.4206, 0.3078, 0.7026], ["O", 0.4604, 0.4242, 0.4285], ["Al", 0.6105, 0.1689, 0.6772], ["O", 0.8617, 0.3842, 0.4159], ["O", 0.8656, 0.9995, 0.7409], ["O", 0.0337, 0.4627, 0.5696], ["Al", 0.8106, 0.4643, 0.7892], ["O", 0.4126, 0.2734, 0.7551], ["O", 0.4995, 0.6857, 0.8145], ["O", 0.2551, 0.2682, 0.702], ["Nb", 0.4333, 0.0847, 0.4948], ["O", 0.0106, 0.0527, 0.5109], ["O", 0.259, 0.6334, 0.8234], ["Nb", 0.1069, 0.2386, 0.6672], ["O", 0.9069, 0.3921, 0.4993], ["O", 0.9972, 0.6451, 0.8872], ["O", 0.8883, 0.5775, 0.66], ["Al", 0.8358, 0.4651, 0.4604], ["Nb", 0.8599, 0.7071, 0.8596], ["O", 0.9351, 0.2265, 0.5661], ["O", 0.339, 0.3022, 0.8933], ["O", 0.7601, 0.2204, 0.9257], ["Nb", 0.7237, 0.9258, 0.7283], ["Nb", 0.1951, 0.7557, 0.5776], ["O", 0.1146, 0.6562, 0.6162], ["O", 0.6579, 0.2355, 0.4308], ["O", 0.2585, 0.159, 0.833], ["O", 0.4602, 0.209, 0.657], ["O", 0.3413, 0.6838, 0.7356], ["O", 0.5748, 0.2226, 0.8809], ["Nb", 0.2504, 0.3283, 0.8343], ["O", 0.5873, 0.6525, 0.5935], ["O", 0.1418, 0.8511, 0.7779], ["Nb", 0.5124, 0.7878, 0.6136], ["O", 0.8834, 0.6861, 0.5824], ["O", 0.4916, 0.2512, 0.4995], ["O", 0.4361, 0.7574, 0.8836], ["Nb", 0.4066, 0.6215, 0.8548], ["Al", 0.6172, 0.0763, 0.8558], ["O", 0.2234, 0.316, 0.6273], ["O", 0.7707, 0.956, 0.5169], ["O", 0.8214, 0.5234, 0.741]]}, "structure_after_r2scan": {"lattice_angstrom": [[10.9, 0.0, 0.0], [0.0, 10.9, 0.0], [0.0, 0.0, 34.552]], "sites_fractional": [["Ga", 0.0187, 0.0, 0.3972], ["Ga", 0.2434, 0.2209, 0.399], ["Ga", 0.9785, 0.4947, 0.3948], ["Ga", 0.2558, 0.7683, 0.3937], ["Ga", 0.472, 0.9694, 0.3953], ["Ga", 0.7603, 0.2704, 0.3892], ["Ga", 0.5284, 0.5292, 0.3924], ["Ga", 0.7448, 0.7299, 0.3917], ["P", 0.1331, 0.3776, 0.3626], ["P", 0.3778, 0.1226, 0.356], ["P", 0.1246, 0.8784, 0.3528], ["P", 0.3738, 0.6278, 0.3572], ["P", 0.6245, 0.3814, 0.3516], ["P", 0.8744, 0.1172, 0.3592], ["P", 0.6263, 0.875, 0.3577], ["P", 0.8788, 0.623, 0.3514], ["Ga", 0.0025, 0.2497, 0.3187], ["Ga", 0.2515, 0.003, 0.3147], ["Ga", 0.0021, 0.7522, 0.3142], ["Ga", 0.2514, 0.5001, 0.3174], ["Ga", 0.4994, 0.2501, 0.3152], ["Ga", 0.7485, 0.9994, 0.3166], ["Ga", 0.5003, 0.7508, 0.3165], ["Ga", 0.7513, 0.5, 0.313], ["P", 0.125, 0.125, 0.276], ["P", 0.375, 0.375, 0.276], ["P", 0.125, 0.625, 0.276], ["P", 0.375, 0.875, 0.276], ["P", 0.625, 0.125, 0.276], ["P", 0.875, 0.375, 0.276], ["P", 0.625, 0.625, 0.276], ["P", 0.875, 0.875, 0.276], ["Ga", 0.0, 0.0, 0.2366], ["Ga", 0.25, 0.25, 0.2366], ["Ga", 0.0, 0.5, 0.2366], ["Ga", 0.25, 0.75, 0.2366], ["Ga", 0.5, 0.0, 0.2366], ["Ga", 0.75, 0.25, 0.2366], ["Ga", 0.5, 0.5, 0.2366], ["Ga", 0.75, 0.75, 0.2366], ["P", 0.125, 0.375, 0.1972], ["P", 0.375, 0.125, 0.1972], ["P", 0.125, 0.875, 0.1972], ["P", 0.375, 0.625, 0.1972], ["P", 0.625, 0.375, 0.1972], ["P", 0.875, 0.125, 0.1972], ["P", 0.625, 0.875, 0.1972], ["P", 0.875, 0.625, 0.1972], ["Ga", 0.0, 0.25, 0.1577], ["Ga", 0.25, 0.0, 0.1577], ["Ga", 0.0, 0.75, 0.1577], ["Ga", 0.25, 0.5, 0.1577], ["Ga", 0.5, 0.25, 0.1577], ["Ga", 0.75, 0.0, 0.1577], ["Ga", 0.5, 0.75, 0.1577], ["Ga", 0.75, 0.5, 0.1577], ["P", 0.125, 0.125, 0.1183], ["P", 0.375, 0.375, 0.1183], ["P", 0.125, 0.625, 0.1183], ["P", 0.375, 0.875, 0.1183], ["P", 0.625, 0.125, 0.1183], ["P", 0.875, 0.375, 0.1183], ["P", 0.625, 0.625, 0.1183], ["P", 0.875, 0.875, 0.1183], ["Ga", 0.0063, 0.9912, 0.0794], ["Ga", 0.252, 0.2492, 0.0796], ["Ga", 0.9968, 0.5021, 0.0779], ["Ga", 0.2551, 0.7503, 0.0775], ["Ga", 0.5031, 0.9949, 0.0795], ["Ga", 0.7448, 0.2549, 0.0806], ["Ga", 0.4982, 0.5034, 0.0757], ["Ga", 0.7548, 0.744, 0.076], ["P", 0.12, 0.3679, 0.0413], ["P", 0.381, 0.125, 0.0424], ["P", 0.1352, 0.8758, 0.0372], ["P", 0.3748, 0.6309, 0.0338], ["P", 0.6322, 0.3788, 0.0374], ["P", 0.8663, 0.1158, 0.0471], ["P", 0.6171, 0.8626, 0.0389], ["P", 0.8855, 0.6254, 0.0322], ["Ga", 0.9819, 0.2396, 0.0087], ["Ga", 0.2786, 0.9944, 0.9989], ["Ga", 0.0482, 0.7263, 0.9931], ["Ga", 0.2263, 0.5078, 0.0016], ["Ga", 0.5203, 0.2312, 0.0036], ["Ga", 0.7313, 0.0088, 0.0074], ["Ga", 0.4831, 0.7783, 0.9897], ["Ga", 0.7784, 0.4731, 0.9944], ["O", 0.6209, 0.538, 0.6574], ["O", 0.8203, 0.9366, 0.9682], ["Al", 0.483, 0.3518, 0.8779], ["Nb", 0.447, 0.6034, 0.6956], ["Nb", 0.2161, 0.981, 0.8041], ["O", 0.2489, 0.5616, 0.8942], ["O", 0.1469, 0.2407, 0.5052], ["O", 0.5181, 0.0393, 0.4431], ["O", 0.8903, 0.3485, 0.9784], ["O", 0.3172, 0.7587, 0.5735], ["O", 0.8957, 0.3278, 0.7813], ["O", 0.6458, 0.6214, 0.4151], ["O", 0.6223, 0.8698, 0.7679], ["O", 0.8779, 0.7876, 0.423], ["O", 0.5849, 0.626, 0.7235], ["O", 0.2015, 0.0768, 0.7596], ["O", 0.1374, 0.7087, 0.428], ["O", 0.5638, 0.7444, 0.9426], ["O", 0.3697, 0.9071, 0.8038], ["O", 0.553, 0.1347, 0.8101], ["O", 0.0736, 0.5931, 0.7582], ["O", 0.7054, 0.5197, 0.9511], ["O", 0.8246, 0.5734, 0.8207], ["O", 0.6983, 0.4524, 0.4813], ["O", 0.8802, 0.8308, 0.8244], ["Nb", 0.8174, 0.2463, 0.6095], ["Al", 0.245, 0.2256, 0.7515], ["O", 0.1011, 0.1399, 0.4177], ["O", 0.7002, 0.7049, 0.8851], ["O", 0.3751, 0.1557, 0.5711], ["Nb", 0.2003, 0.6774, 0.7708], ["O", 0.2987, 0.1738, 0.4496], ["Nb", 0.2874, 0.2712, 0.9446], ["O", 0.75, 0.4059, 0.5999], ["O", 0.1073, 0.952, 0.8452], ["O", 0.4838, 0.3887, 0.6], ["O", 0.7717, 0.0653, 0.8463], ["O", 0.6308, 0.1166, 0.9829], ["Nb", 0.9988, 0.7415, 0.4568], ["O", 0.6638, 0.1585, 0.5789], ["O", 0.4048, 0.4096, 0.8347], ["Nb", 0.1443, 0.0847, 0.4721], ["Al", 0.5619, 0.845, 0.8973], ["O", 0.9682, 0.1045, 0.8943], ["Al", 0.6023, 0.1512, 0.9308], ["O", 0.5212, 0.5097, 0.8907], ["O", 0.4323, 0.7181, 0.6519], ["O", 0.1913, 0.3389, 0.7828], ["Nb", 0.6478, 0.0089, 0.5577], ["O", 0.3293, 0.3954, 0.9791], ["Al", 0.6068, 0.4854, 0.6092], ["O", 0.0062, 0.211, 0.7155], ["O", 0.5112, 0.9889, 0.5226], ["Nb", 0.9035, 0.9457, 0.5357], ["O", 0.355, 0.8759, 0.4169], ["Nb", 0.953, 0.9687, 0.9386], ["O", 0.7718, 0.7645, 0.6986], ["Nb", 0.7504, 0.5948, 0.6927], ["O", 0.9561, 0.2944, 0.6377], ["Nb", 0.9972, 0.2597, 0.5306], ["O", 0.0564, 0.9376, 0.448], ["Nb", 0.5834, 0.2451, 0.7718], ["O", 0.1259, 0.3479, 0.9355], ["O", 0.1052, 0.0723, 0.6517], ["O", 0.5539, 0.8951, 0.5945], ["Nb", 0.0982, 0.5045, 0.9048], ["O", 0.9236, 0.4053, 0.9001], ["O", 0.5912, 0.004, 0.9089], ["O", 0.4752, 0.241, 0.951], ["O", 0.2414, 0.1194, 0.9629], ["O", 0.1184, 0.3952, 0.8597], ["Al", 0.5181, 0.8403, 0.8063], ["O", 0.9914, 0.1335, 0.965], ["Nb", 0.9139, 0.2613, 0.9256], ["Al", 0.6222, 0.606, 0.9205], ["O", 0.268, 0.998, 0.4957], ["O", 0.0548, 0.8836, 0.564], ["O", 0.9504, 0.5635, 0.4512], ["Nb", 0.9072, 0.1738, 0.7592], ["O", 0.7377, 0.1768, 0.6501], ["O", 0.6525, 0.3871, 0.7907], ["Nb", 0.5773, 0.346, 0.4642], ["O", 0.9765, 0.0905, 0.8008], ["O", 0.9141, 0.8121, 0.5028], ["O", 0.0582, 0.849, 0.955], ["O", 0.127, 0.687, 0.5139], ["Nb", 0.3787, 0.2559, 0.6101], ["O", 0.897, 0.8816, 0.8936], ["Nb", 0.9246, 0.9954, 0.8478], ["O", 0.7935, 0.9186, 0.5769], ["Nb", 0.9251, 0.5313, 0.5996], ["O", 0.5791, 0.9053, 0.8478], ["O", 0.5788, 0.262, 0.7111], ["O", 0.3748, 0.8896, 0.9735], ["O", 0.1163, 0.588, 0.9674], ["O", 0.6219, 0.9991, 0.6938], ["O", 0.4052, 0.4425, 0.6879], ["O", 0.7315, 0.1672, 0.7557], ["Al", 0.4161, 0.2867, 0.7012], ["O", 0.4699, 0.4284, 0.4328], ["Al", 0.606, 0.1479, 0.6768], ["O", 0.8639, 0.3823, 0.4145], ["O", 0.8618, 0.9902, 0.7371], ["O", 0.9851, 0.3927, 0.5655], ["Al", 0.8001, 0.4584, 0.7846], ["O", 0.4064, 0.2572, 0.7539], ["O", 0.498, 0.6787, 0.8138], ["O", 0.2506, 0.2502, 0.7009], ["Nb", 0.4285, 0.0813, 0.4846], ["O", 0.0003, 0.0755, 0.5084], ["O", 0.258, 0.6206, 0.8198], ["Nb", 0.1025, 0.2211, 0.6661], ["O", 0.9038, 0.3233, 0.4923], ["O", 0.9888, 0.6354, 0.8847], ["O", 0.8691, 0.5616, 0.6524], ["Al", 0.8471, 0.4406, 0.4624], ["Nb", 0.8523, 0.6969, 0.8568], ["O", 0.9082, 0.1569, 0.5696], ["O", 0.3338, 0.2959, 0.8922], ["O", 0.7573, 0.2116, 0.9251], ["Nb", 0.7221, 0.9096, 0.7268], ["Nb", 0.1445, 0.7399, 0.5617], ["O", 0.079, 0.6211, 0.5963], ["O", 0.665, 0.2443, 0.4332], ["O", 0.2562, 0.152, 0.8308], ["O", 0.4563, 0.1865, 0.6567], ["O", 0.3251, 0.6594, 0.729], ["O", 0.5705, 0.2178, 0.8808], ["Nb", 0.2468, 0.3207, 0.8332], ["O", 0.5622, 0.6236, 0.5847], ["O", 0.1465, 0.8381, 0.7759], ["Nb", 0.4679, 0.7523, 0.6003], ["O", 0.8392, 0.6236, 0.5705], ["O", 0.4956, 0.2378, 0.4987], ["O", 0.4279, 0.749, 0.8826], ["Nb", 0.4022, 0.6135, 0.8531], ["Al", 0.6097, 0.0694, 0.8563], ["O", 0.2171, 0.2929, 0.6256], ["O", 0.7569, 0.0213, 0.5143], ["O", 0.8011, 0.5135, 0.7355]]}, "definitions": "The barrier for holes is the channel's valence edge less the insulator's, and that for electrons is the insulator's conduction edge less the channel's. By our own rule, the glass's valence edge passes over one filled level for every 20 anions, which in oxides usually puts it 0.2 to 0.7 eV under the highest, and with nitrogen can put it further. Its conduction edge passes over up to as many empty levels that are spread over fewer than ten atoms.", "run_times": ["r²SCAN and HSE06 on the channel's crystal in our DFT code (8 atoms): 15 s on 16 vCPUs (AMD EPYC).", "melt, quench and vibrations of the glass with PET-MAD, 6 runs (96 atoms): 1,932 to 2,363 s each on 4 vCPUs (AMD EPYC).", "r²SCAN relaxation of the glass in our DFT code, 6 runs (96 atoms): 235 to 810 s each on 16 vCPUs (AMD EPYC, Intel Xeon).", "levels of the glass in our DFT code, once with HSE06 and twice with dielectric-dependent PBE0, 6 runs (96 atoms): 204 to 432 s each on 16 vCPUs (AMD EPYC, Intel Xeon).", "melt and quench of the insulator on the channel with PET-MAD, 10 runs (228 atoms): 553 to 1,357 s each on 16 vCPUs (AMD EPYC, Intel Xeon).", "r²SCAN relaxation of the stack in our DFT code, 10 runs (228 atoms): 189 to 453 s each on 16 vCPUs (AMD EPYC, Intel Xeon)."]}